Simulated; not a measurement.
{"formula": "Sc3SbPO", "space_group": "P2_1/m", "property": "relaxed structure and formation energy", "method": {"name": "r²SCAN", "program": "dft", "known_error": "On compounds other than oxides and halides in our tests, it missed measured formation enthalpies by 0.06 eV per atom and volumes by 1.6% on average. Its competing phases and elements may have used any of our builds. Put on one zero, their energies agreed within 0.13 meV per atom in nine of ten, but about one magnetic run in fifty ended in another state."}, "notes": ["A learned potential took the relaxation's first steps, and DFT finished it. No distortion of lower symmetry was looked for, except any that an order of spins or orbitals brings, so the crystal may be unstable against one.", "The values with spin–orbit coupling rest on a further run, with no atom moved. All the others leave it out.", "The hull is built from a list of measured and predicted phases of these elements, in the same method. Most of those were relaxed by a learned potential and then loosely by DFT, which in a few left the potential's cell as it was.", "In our tests the cohesive energies of 22 transition metals missed by 0.4 eV per atom on average, and a compound carries its elements' errors in proportion.", "The states at the Fermi level are averaged over about 0.1 eV.", "A label such as Sc1 counts that element's sites, in the structure's order.", "Our list of phases has no other structure of this formula, so none was compared."], "values": {"formation_energy_eV_per_atom": -1.948, "energy_above_hull_meV_per_atom": 94, "cohesive_energy_eV_per_atom": 5.42, "band_gap_eV": 0.0, "states_at_fermi_level_per_eV_per_atom": 0.39, "unenhanced_sommerfeld_coefficient_mJ_per_K2_per_mol_of_atoms": 0.91, "density_g_per_cm3": 4.06, "volume_Å3_per_atom": 20.67, "magnetic_order": "none", "formation_energy_with_spin_orbit_eV_per_atom": -1.948, "band_gap_with_spin_orbit_eV": 0.0, "states_at_fermi_level_with_spin_orbit_per_eV_per_atom": 0.39, "dimensions_of_bonding": 3, "is_polar": false, "nearest_neighbours_Å": {"Sc–O": 2.04, "Sc–P": 2.59, "Sc–Sb": 2.91}, "neighbours": {"Sc1": "3 P (1 at 2.59 and 2 at 2.63 Å), 2 Sb at 2.91 Å and 5 Sc (2 at 3.53, 1 at 3.65 and 2 at 3.66 Å)", "Sc2": "3 O (1 at 2.04 and 2 at 2.10 Å), 1 P at 2.71 Å, 2 Sb at 3.12 Å and 5 Sc (2 at 3.18, 1 at 3.35 and 2 at 3.38 Å)", "Sc3": "1 O at 2.07 Å, 2 P at 2.66 Å, 3 Sb (1 at 3.01 and 2 at 3.03 Å) and 6 Sc at 3.35 to 3.66 Å", "Sb": "7 Sc at 2.91 to 3.12 Å", "P": "6 Sc at 2.59 to 2.71 Å [PSc₆ octahedron, angles 78 to 108°]", "O": "4 Sc (1 at 2.04, 1 at 2.07 and 2 at 2.10 Å)"}, "shortest_distances_of_other_pairs_Å": {"Sb–Sb": 3.81}, "lowest_mixture_of_other_formulas": [{"formula": "Sc2O3", "space_group": "Ia-3", "share_of_atoms": 0.278, "formation_energy_eV_per_atom": -3.857, "structure_is_from": "the Materials Project"}, {"formula": "ScP", "space_group": "Fm-3m", "share_of_atoms": 0.278, "formation_energy_eV_per_atom": -1.693, "structure_is_from": "the Materials Project"}, {"formula": "ScSb", "space_group": "Fm-3m", "share_of_atoms": 0.222, "formation_energy_eV_per_atom": -1.121, "structure_is_from": "the Materials Project"}, {"formula": "Sc5Sb2P", "space_group": "Pnma", "share_of_atoms": 0.222, "formation_energy_eV_per_atom": -1.129, "structure_is_by_analogy": true}], "energy_above_that_mixture_meV_per_atom": 94}, "structure": {"cell": {"a": 8.081, "b": 3.811, "c": 8.228, "beta": 101.79}, "sites": [["Sc", "2e", 0.0753, 0.25, 0.3501], ["Sc", "2e", 0.3399, 0.25, 0.9851], ["Sc", "2e", 0.623, 0.25, 0.3447], ["Sb", "2e", 0.6748, 0.25, 0.7179], ["P", "2e", 0.1521, 0.25, 0.6716], ["O", "2e", 0.5923, 0.25, 0.0881]], "relaxed_in": "r²SCAN", "before_relaxation": {"source": "a calculated one from the Alexandria database", "space_group": "P2_1/m", "cell": {"a": 8.107, "b": 3.812, "c": 8.275, "beta": 101.87}, "sites": [["Sc", "2e", 0.0738, 0.25, 0.3501], ["Sc", "2e", 0.3388, 0.25, 0.9843], ["Sc", "2e", 0.6239, 0.25, 0.3456], ["Sb", "2e", 0.6751, 0.25, 0.718], ["P", "2e", 0.1521, 0.25, 0.6705], ["O", "2e", 0.5932, 0.25, 0.0887]]}}, "notes_on_the_results": {"notes": ["Through its 3 P, Sc1 shares edges with 3 Sc, and corners with 9 Sc (Sc–P–Sc 88 to 173°). Through its 1 P and 3 O, Sc2 shares edges with 4 Sc, and corners with 6 Sc (Sc–O/P–Sc 108 to 160°). Through its 2 P and 1 O, Sc3 shares edges with 3 Sc, and corners with 7 Sc (Sc–O/P–Sc 88 to 173°). That count leaves out Sb.", "The formation energy is relative to hcp Sc (ferromagnetic in r²SCAN, unlike the real metal; the moments lower that metal by about 40 meV per Sc atom), rhombohedral Sb, black P (measured enthalpies usually start from red P or else from white P, which lies higher) and O₂ molecules.", "No lower state came from starting with parallel or opposed spins."]}, "run_times": {"relaxation_and_ground_state": ["The learned potential PET-MAD, first guess at the structure, which DFT may not use (12 atoms): 13 s on 4 vCPUs (AMD EPYC).", "r²SCAN single point, 4 runs (12 atoms): from 17 s (160 k-points, light settings) to 26 s (144 k-points, light settings) on 4 vCPUs (Intel Xeon), summing to 80 s.", "r²SCAN single point, 9 runs: from 7 s (12 atoms, 144 k-points, spin-polarised, light settings) to 30 s (24 atoms, 72 k-points, spin-polarised, light settings) on 16 vCPUs, summing to 2.1 min.", "r²SCAN relaxation (12 atoms, 150 k-points, 5 steps): 12 s on 16 vCPUs (AMD EPYC).", "r²SCAN single point with band energies (12 atoms, 180 k-points, bands at 255 k-points): 19 s on 16 vCPUs (Intel Xeon).", "r²SCAN single point with density of states (12 atoms, 80 k-points, 640-point k-mesh for the density of states): 20 s on 16 vCPUs (Intel Xeon).", "r²SCAN+SOC single point with density of states (12 atoms, 80 k-points, 640-point k-mesh for the density of states): 24 s on 16 vCPUs (AMD EPYC).", "Together these used 61 vCPU-minutes."]}}